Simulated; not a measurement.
{"formula": "SrZnF4", "space_group": "I4_1/a", "property": "Raman spectrum", "method": {"name": "harmonic modes at Γ, from force constants, Born charges and Raman tensors by perturbation theory in r²SCAN, with Placzek's formula for a powder's areas at 532 nm and 300 K, off resonance", "program": "The DFT code, with our own scripts for the modes, their symmetries and their areas", "known_error": "In our tests on 40 insulators, half of 110 measured Raman lines were met within 1.4%, and nine in ten within 7%; the line of largest area was the one that is measured strongest in 8 of 10 crystals (whose spectra we took from memory), and no efficiency was set against a measured one."}, "notes": ["Strongest means of largest area. Widths aren't calculated, and a narrow line may stand taller.", "Only a few kinds of bond are examined in naming a mode's motion, so it may also stretch others.", "The remaining notes are on the crystal's structure and ground state.", "The gap of a halide in r²SCAN is typically 25 to 35% too narrow, by our tests."], "values": {"lines_allowed_by_symmetry": 13, "strongest_line_cm-1": 479, "strongest_line_percent_of_area": 27, "strongest_line_efficiency_1e-9_per_cm_per_sr": 11, "total_efficiency_1e-9_per_cm_per_sr": 41, "lines": [{"frequency_cm-1": 65, "symmetry": "Bg", "area_percent_of_strongest": 16, "kinetic_energy_and_motion": "Zn 61%, F 28%; shifts ZnF₄ groups"}, {"frequency_cm-1": 99, "symmetry": "Eg", "area_percent_of_strongest": 25, "kinetic_energy_and_motion": "F 36%, Zn 34%, Sr 29%"}, {"frequency_cm-1": 125, "symmetry": "Ag", "area_percent_of_strongest": 24, "kinetic_energy_and_motion": "F 100%; turns ZnF₄ groups"}, {"frequency_cm-1": 139, "symmetry": "Eg", "area_percent_of_strongest": 9, "kinetic_energy_and_motion": "Sr 46%, F 34%, Zn 20%"}, {"frequency_cm-1": 174, "symmetry": "Bg", "area_percent_of_strongest": 6, "kinetic_energy_and_motion": "Sr 50%, F 49%"}, {"frequency_cm-1": 200, "symmetry": "Eg", "area_percent_of_strongest": 17, "kinetic_energy_and_motion": "F 56%, Zn 26%, Sr 18%"}, {"frequency_cm-1": 212, "symmetry": "Ag", "area_percent_of_strongest": 52, "kinetic_energy_and_motion": "F 100%; bends ZnF₄ groups"}, {"frequency_cm-1": 222, "symmetry": "Bg", "area_percent_of_strongest": 22, "kinetic_energy_and_motion": "F 48%, Sr 35%, Zn 17%"}, {"frequency_cm-1": 271, "symmetry": "Eg", "area_percent_of_strongest": 53, "kinetic_energy_and_motion": "F 91%"}, {"frequency_cm-1": 279, "symmetry": "Bg", "area_percent_of_strongest": 31, "kinetic_energy_and_motion": "F 91%; bends ZnF₄ groups"}, {"frequency_cm-1": 421, "symmetry": "Bg", "area_percent_of_strongest": 5, "kinetic_energy_and_motion": "F 84%, Zn 16%; stretches Zn–F antisymmetrically"}, {"frequency_cm-1": 446, "symmetry": "Eg", "area_percent_of_strongest": 8, "kinetic_energy_and_motion": "F 82%, Zn 18%; stretches Zn–F antisymmetrically"}, {"frequency_cm-1": 479, "symmetry": "Ag", "area_percent_of_strongest": 100, "kinetic_energy_and_motion": "F 100%; stretches Zn–F symmetrically"}], "optical_modes_by_where_symmetry_allows_them": {"Raman": "3Ag + 5Bg + 5Eg", "infrared": "4Au + 4Eu", "neither Raman nor infrared": "3Bu"}, "mean_electronic_permittivity": 2.22}, "structure": {"origin_choice": 2, "cell": {"a": 5.445, "c": 11.635}, "sites": [["Sr", "4a", 0, 0.25, 0.125], ["Zn", "4b", 0, 0.25, 0.625], ["F", "16f", 0.1638, -0.0036, 0.7103]], "relaxed_in": "r²SCAN", "starting_structure": "a measured one from the Crystallography Open Database"}, "ground_state": {"method": "r²SCAN", "program": "dft", "energy_above_hull_meV_per_atom": 17, "magnetic_order": "none"}, "notes_on_the_results": {"notes": ["In the vibration at 479 cm⁻¹, with the largest move of an atom taken as 0.1 Å, the first-order changes of length include +0.10 Å for Zn–F (1.92 Å long) and −0.06 to −0.05 Å for Sr–F (2.48 to 2.50 Å long).", "A separate calculation of its harmonic spectrum, by frozen waves, found no imaginary mode at its own wavevectors."]}, "run_times": {"this_property": ["r²SCAN DFPT Γ-point phonons, permittivity and Born charges with their ground state (12 atoms, 75 k-points, further k-points of its own for the field's response): 16 s on 16 vCPUs (AMD EPYC).", "r²SCAN DFPT Raman tensors and χ⁽²⁾ with their ground state (12 atoms, 3×3×3 k-mesh, 4×4×4 k-mesh for the density and further k-points of its own for the field's response): 20 s on 16 vCPUs (AMD EPYC).", "Together these used 9.6 vCPU-minutes."]}}